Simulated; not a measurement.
{"formula": "Mg2Ge3O8", "space_group": "C2/m", "property": "point defect", "of": {"defect": "F on O's site", "site": ["O", "8j", 0.1135, 0.2262, 0.8697]}, "method": {"name": "HSE06 supercell at one k-point, with the atoms held where r²SCAN left them after a search in PBEsol, and corrected for its size", "program": "VASP 6.6.1, with our DFT code for the band gap and the permittivities, and pydefect 0.10.1 for the correction", "known_error": "Twenty donors' levels were 0.13 eV from measured ones on average, but the eight deeper than 0.1 eV were 0.3 off and the worst 1.2."}, "notes": ["Only the nearest neighbours are listed, so longer bonds may be left out.", "The remaining notes are on the crystal's structure and ground state.", "The gap in r²SCAN is typically 20 to 30% too narrow, by our tests."], "caution": "Some of these results are doubtful; see the notes after them.", "values": {"host_band_gap_eV": 5.32, "stable_charges": null, "transition_levels": [{"charges": "+1/-1", "above_valence_band_eV": null, "below_conduction_band_eV": null}]}, "structure": {"cell": {"a": 9.912, "b": 5.691, "c": 4.882, "beta": 102.67}, "sites": [["Mg", "4i", 0.2874, 0, 0.8953], ["Ge", "2a", 0, 0, 0], ["Ge", "4h", 0, 0.2603, 0.5], ["O", "4i", 0.0999, 0, 0.3728], ["O", "4i", 0.3946, 0, 0.5992], ["O", "8j", 0.1135, 0.2262, 0.8697]], "relaxed_in": "r²SCAN", "starting_structure": "a calculated one from the Alexandria database"}, "ground_state": {"method": "r²SCAN", "program": "our DFT code", "energy_above_hull_meV_per_atom": 37, "magnetic_order": "none"}, "notes_on_the_results": {"notes": ["Charges from +1 to −1 were calculated, in a supercell of 78 atoms whose images lie 9.8 Å apart. There, at one mean-value k-point, away from Γ, VASP relaxed 13 defect structures with PBEsol, and then, with r²SCAN, the best at each charge that the defect held. A relaxation stops, often at its first step in the second functional, once it is predicted to gain under 4 meV more in the first or 8 meV in the second, and that gain is counted. One that runs out of steps may have up to 50 meV left. The size correction (after Kumagai and Oba) uses a static permittivity of 7.5 to 10.8 by axis. Of three sites it is on the one that is lowest at a charge of +1, by 0.04 and 0.33 eV in PBEsol. Its other charges were started only there, and on another site its levels may differ.", "VASP then ran HSE06 on three of the defect's structures and on the perfect cell, with the atoms held. Those are the states that were stable in r²SCAN or might become so, and the hybrid hasn't tested any other charge. The valence-band top is the perfect cell's highest level, moved by r²SCAN's step from its k-point to the true top, and the gap of 5.3 eV is HSE06's by our DFT code.", "As the Fermi level rises through the gap, the defect's charge seems to go from +1 to −1. (+1/−1) isn't settled: at a charge of 0, the study in r²SCAN, with self-interaction taken out, traps its electron, and the hybrid binds it less than that study does, and by under 0.6 eV if at all, on a structure from that study. Whatever that state's energy, the charges +1 and −1 cross 4.84 eV above the valence-band top and 0.47 eV below the conduction-band bottom, so the donor level is at least that deep. The charge of −1 may not be stable at all, since the state at a charge of 0 may lie lower.", "Counting from the valence-band top, the study from r²SCAN's energies, in the same gap, has (+1/0) at 4.44 eV; (0/−1) unsettled at 5.15 eV. That study's energy at a charge of 0 isn't plain r²SCAN's, whose self-interaction tends to spread a carrier. The trapped electron's energy is taken from its orbital, as calculated in the same structure without that carrier. Not all of that study's levels are settled.", "At a charge of +1, it has 2 Mg at 2.08 to 2.19 Å and 2 Ge at 2.13 to 2.16 Å, where O had 2 Ge at 1.91 Å and 2 Mg at 2.05 to 2.13 Å. At a charge of −1, it has 2 Mg at 1.89 to 1.95 Å and 1 Ge at 2.27 Å, where O had 2 Ge at 1.91 Å and 2 Mg at 2.05 to 2.13 Å (of which 1 Ge is now 2.62 Å away), and lies 0.7 Å off the site, and one O atom has moved 0.7 Å away from the defect's site.", "With self-interaction taken out, the study in r²SCAN traps an electron 0.87 eV from the conduction-band bottom, at a charge of 0. Methods can differ by half an eV or more on such a carrier, even on one structure.", "These further numbers aren't settled. A state at a charge of 0 isn't counted, since a carrier is bound less than in r²SCAN with its self-interaction taken out. If it is counted, then by HSE06's own states, at +1, 0 and −1, the metastable (+1/0) lies 0.15 eV below the conduction-band bottom.", "HSE06 often makes so wide a gap too narrow, by a few tenths of an eV or, in the widest, by over 2 eV, so levels may lie further from one edge or both than is given, and one just inside the true gap may be missed."]}, "run_times": {"this_property": ["Our DFT code, r²SCAN single point (13 atoms, 64 k-points): 5 s on 4 vCPUs (AMD EPYC 9R45).", "Our DFT code, HSE06 single point with band energies (13 atoms, 48 k-points, bands at 1 k-point): 29 s on 16 vCPUs (AMD EPYC).", "Our DFT code, r²SCAN single point with band energies (13 atoms, 150 k-points, bands at 4 k-points): 8 s on 4 vCPUs (Intel Xeon Platinum 8488C).", "Our DFT code, r²SCAN DFPT Γ-point phonons, permittivity and Born charges with their ground state (13 atoms, 64 k-points, further k-points of its own for the field's response): 82 s on 4 vCPUs (Intel Xeon Platinum 8259CL).", "pydefect, finite-size charge corrections, 20 runs: 2 to 3 s each on 4 vCPUs, summing to 43 s.", "Its runs, timed or not, include those on the perfect crystal, and the semilocal search for the defect's structures."]}}